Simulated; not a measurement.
{"series": "A film of wurtzite Al₀.₆₇Sc₀.₃₃N (0001), 8 cation planes thick, at the polar bulk's lattice, between two like electrodes, with In in place of all the outermost cations at the top face", "what_changes": "both electrodes", "about": "These values are gathered from the members' own records, and the series may have further members that aren't given here. A pair of members is compared in the methods that have both. The methods disagree on it if two put it in opposite orders, each by more than any stated margin, and it's otherwise too close to tell if one is within that margin. Signs are counted likewise. A percentage is null where the mean size is within the margin. Agreement between methods doesn't show that they're right.", "quantities": [{"quantity": "the electron barrier at the top electrode, with the polarisation pointing towards it, with HSE06's band edges, in eV", "methods_and_checks": ["Each is a shorted, periodic stack at 0 K, relaxed in r²SCAN+rVV10 in VASP from one domain, with interfaces that the learned potential PET-MAD proposed. The other methods are single points on that structure. The electrodes are strained onto the film, by amounts and in cells that can differ between members. An alloy is one ordered arrangement. A stack with an electrode of pure Fe, Co or Ni has collinear spin, and any other has no spin, even if it's magnetic. A barrier is the distance from the Fermi level to the film's band edge, extrapolated to its outermost cations along the straight line of the electrostatic potential at its middle's atoms, whose slope is the field. In a polar (001) fluorite that line is fitted with a tail from each face, which falls to 31% a plane, so its field is the one that the middle would have without the faces' distortions. The values with HSE06's edges are r²SCAN+rVV10's, moved by HSE06's shift of the edge in the film's bulk, so for one bulk their changes are r²SCAN+rVV10's own. These ideal interfaces miss our marks against measured ones, which are rough, oxidised and full of defects. Our 52 barriers with HSE06's edges are a mean of 0.6 eV (28%) off, counting three that we couldn't calculate as wholly wrong, and their changes between electrodes 0.47 eV (94%), with 71% of signs right. In GaN the Fermi level always came out too near the valence band, by up to 1.2 eV. In our own tests, HSE06 in the whole stack differed from its edges alone by a mean of 0.15 eV, and by up to 0.7 (25%). An electrode twice as thick moved two stacks' barriers by up to 0.07 eV (3%), and Quantum ESPRESSO matched VASP's PBEsol barriers to a mean of 0.01 eV (under 1%). Faces of nearly the same energy can have very different barriers, and the search can miss a lower one. Between HfO₂, Hf₀.₅Zr₀.₅O₂ and ZrO₂ on one electrode, beyond the usual shift between those films, 30% of the barriers differed by over 0.25 eV (14% of their mean), and the worst by 2.5 eV, which can reverse the change on switching. So such a difference may come from the face that was found, and not from the film or electrode."], "members": [{"member": "Mo(110)", "note": "Its cell has 83 Å², with an electrode strained by up to 4%. The film is reconstructed at the face that the polarisation points towards, which can move a barrier by several tenths of an eV. ", "HSE06's edges on r²SCAN+rVV10's line-up": 1.45}, {"member": "Pt(111)", "note": "Its cell has 28 Å², with an electrode strained by up to 2%. It has doubts on carriers that may spill into the film in r²SCAN+rVV10. ", "HSE06's edges on r²SCAN+rVV10's line-up": 3.7}, {"member": "Ti-ended TiN(111)", "note": "Its cell has 28 Å², with an electrode strained by up to 6%. The film is reconstructed at the face that the polarisation points towards, which can move a barrier by several tenths of an eV. ", "HSE06's edges on r²SCAN+rVV10's line-up": 1.5}]}, {"quantity": "the electron barrier at the top electrode, with the polarisation pointing towards it, in eV", "methods_and_checks": ["Each is a shorted, periodic stack at 0 K, relaxed in r²SCAN+rVV10 in VASP from one domain, with interfaces that the learned potential PET-MAD proposed. The other methods are single points on that structure. The electrodes are strained onto the film, by amounts and in cells that can differ between members. An alloy is one ordered arrangement. A stack with an electrode of pure Fe, Co or Ni has collinear spin, and any other has no spin, even if it's magnetic. A barrier is the distance from the Fermi level to the film's band edge, extrapolated to its outermost cations along the straight line of the electrostatic potential at its middle's atoms, whose slope is the field. In a polar (001) fluorite that line is fitted with a tail from each face, which falls to 31% a plane, so its field is the one that the middle would have without the faces' distortions. These ideal interfaces miss our marks against measured ones, which are rough, oxidised and full of defects. Our 52 barriers with HSE06's edges are a mean of 0.6 eV (28%) off, counting three that we couldn't calculate as wholly wrong, and their changes between electrodes 0.47 eV (94%), with 71% of signs right. In GaN the Fermi level always came out too near the valence band, by up to 1.2 eV. In our own tests, HSE06 in the whole stack differed from its edges alone by a mean of 0.15 eV, and by up to 0.7 (25%). An electrode twice as thick moved two stacks' barriers by up to 0.07 eV (3%), and Quantum ESPRESSO matched VASP's PBEsol barriers to a mean of 0.01 eV (under 1%). Faces of nearly the same energy can have very different barriers, and the search can miss a lower one. Between HfO₂, Hf₀.₅Zr₀.₅O₂ and ZrO₂ on one electrode, beyond the usual shift between those films, 30% of the barriers differed by over 0.25 eV (14% of their mean), and the worst by 2.5 eV, which can reverse the change on switching. So such a difference may come from the face that was found, and not from the film or electrode."], "members": [{"member": "Mo(110)", "note": "Its cell has 83 Å², with an electrode strained by up to 4%. The film is reconstructed at the face that the polarisation points towards, which can move a barrier by several tenths of an eV. ", "r²SCAN+rVV10": 1.11, "PBEsol": 0.86, "LDA": 0.81, "RPBE": 0.95}, {"member": "Pt(111)", "note": "Its cell has 28 Å², with an electrode strained by up to 2%. It has doubts on carriers that may spill into the film in r²SCAN+rVV10. ", "r²SCAN+rVV10": 3.36, "PBEsol": 2.88, "LDA": 2.83, "RPBE": 3.01}, {"member": "Ti-ended TiN(111)", "note": "Its cell has 28 Å², with an electrode strained by up to 6%. The film is reconstructed at the face that the polarisation points towards, which can move a barrier by several tenths of an eV. ", "r²SCAN+rVV10": 1.16, "PBEsol": 0.86, "LDA": 0.8, "RPBE": 0.98}], "agreement": {"margin": 0.05, "all methods": {"on_each_member's_sign": {"agree": 3, "disagree": 0}, "on_each_pair's_order": {"agree": 2, "disagree": 0, "too_close_to_tell": 1}}, "PBEsol against r²SCAN+rVV10": {"on_each_member's_sign": {"agree": 3, "disagree": 0}, "on_each_pair's_order": {"agree": 2, "disagree": 0, "too_close_to_tell": 1}, "mean_difference": -0.343, "mean_absolute_difference_as_percent_of_the_mean_size": 18.3, "mean_absolute_difference_in_changes_between_members_as_percent_of_their_mean_size": 10.2}, "LDA against r²SCAN+rVV10": {"on_each_member's_sign": {"agree": 3, "disagree": 0}, "on_each_pair's_order": {"agree": 2, "disagree": 0, "too_close_to_tell": 1}, "mean_difference": -0.397, "mean_absolute_difference_as_percent_of_the_mean_size": 21.1, "mean_absolute_difference_in_changes_between_members_as_percent_of_their_mean_size": 10.2}, "RPBE against r²SCAN+rVV10": {"on_each_member's_sign": {"agree": 3, "disagree": 0}, "on_each_pair's_order": {"agree": 2, "disagree": 0, "too_close_to_tell": 1}, "mean_difference": -0.23, "mean_absolute_difference_as_percent_of_the_mean_size": 12.3, "mean_absolute_difference_in_changes_between_members_as_percent_of_their_mean_size": 8.4}}}, {"quantity": "the electron barrier at the top electrode, with the polarisation pointing away from it, with HSE06's band edges, in eV", "methods_and_checks": ["Each is a shorted, periodic stack at 0 K, relaxed in r²SCAN+rVV10 in VASP from one domain, with interfaces that the learned potential PET-MAD proposed. The other methods are single points on that structure. The electrodes are strained onto the film, by amounts and in cells that can differ between members. An alloy is one ordered arrangement. A stack with an electrode of pure Fe, Co or Ni has collinear spin, and any other has no spin, even if it's magnetic. A barrier is the distance from the Fermi level to the film's band edge, extrapolated to its outermost cations along the straight line of the electrostatic potential at its middle's atoms, whose slope is the field. In a polar (001) fluorite that line is fitted with a tail from each face, which falls to 31% a plane, so its field is the one that the middle would have without the faces' distortions. The values with HSE06's edges are r²SCAN+rVV10's, moved by HSE06's shift of the edge in the film's bulk, so for one bulk their changes are r²SCAN+rVV10's own. These ideal interfaces miss our marks against measured ones, which are rough, oxidised and full of defects. Our 52 barriers with HSE06's edges are a mean of 0.6 eV (28%) off, counting three that we couldn't calculate as wholly wrong, and their changes between electrodes 0.47 eV (94%), with 71% of signs right. In GaN the Fermi level always came out too near the valence band, by up to 1.2 eV. In our own tests, HSE06 in the whole stack differed from its edges alone by a mean of 0.15 eV, and by up to 0.7 (25%). An electrode twice as thick moved two stacks' barriers by up to 0.07 eV (3%), and Quantum ESPRESSO matched VASP's PBEsol barriers to a mean of 0.01 eV (under 1%). Faces of nearly the same energy can have very different barriers, and the search can miss a lower one. Between HfO₂, Hf₀.₅Zr₀.₅O₂ and ZrO₂ on one electrode, beyond the usual shift between those films, 30% of the barriers differed by over 0.25 eV (14% of their mean), and the worst by 2.5 eV, which can reverse the change on switching. So such a difference may come from the face that was found, and not from the film or electrode."], "members": [{"member": "Mo(110)", "note": "Its cell has 83 Å², with an electrode strained by up to 4%. The film is reconstructed at the face that the polarisation points towards, which can move a barrier by several tenths of an eV. ", "HSE06's edges on r²SCAN+rVV10's line-up": 1.82}, {"member": "Pt(111)", "note": "Its cell has 28 Å², with an electrode strained by up to 2%. It has doubts on carriers that may spill into the film in r²SCAN+rVV10. ", "HSE06's edges on r²SCAN+rVV10's line-up": 2.86}, {"member": "Ti-ended TiN(111)", "note": "Its cell has 28 Å², with an electrode strained by up to 6%. The film is reconstructed at the face that the polarisation points towards, which can move a barrier by several tenths of an eV. ", "HSE06's edges on r²SCAN+rVV10's line-up": 2.28}]}, {"quantity": "the electron barrier at the top electrode, with the polarisation pointing away from it, in eV", "methods_and_checks": ["Each is a shorted, periodic stack at 0 K, relaxed in r²SCAN+rVV10 in VASP from one domain, with interfaces that the learned potential PET-MAD proposed. The other methods are single points on that structure. The electrodes are strained onto the film, by amounts and in cells that can differ between members. An alloy is one ordered arrangement. A stack with an electrode of pure Fe, Co or Ni has collinear spin, and any other has no spin, even if it's magnetic. A barrier is the distance from the Fermi level to the film's band edge, extrapolated to its outermost cations along the straight line of the electrostatic potential at its middle's atoms, whose slope is the field. In a polar (001) fluorite that line is fitted with a tail from each face, which falls to 31% a plane, so its field is the one that the middle would have without the faces' distortions. These ideal interfaces miss our marks against measured ones, which are rough, oxidised and full of defects. Our 52 barriers with HSE06's edges are a mean of 0.6 eV (28%) off, counting three that we couldn't calculate as wholly wrong, and their changes between electrodes 0.47 eV (94%), with 71% of signs right. In GaN the Fermi level always came out too near the valence band, by up to 1.2 eV. In our own tests, HSE06 in the whole stack differed from its edges alone by a mean of 0.15 eV, and by up to 0.7 (25%). An electrode twice as thick moved two stacks' barriers by up to 0.07 eV (3%), and Quantum ESPRESSO matched VASP's PBEsol barriers to a mean of 0.01 eV (under 1%). Faces of nearly the same energy can have very different barriers, and the search can miss a lower one. Between HfO₂, Hf₀.₅Zr₀.₅O₂ and ZrO₂ on one electrode, beyond the usual shift between those films, 30% of the barriers differed by over 0.25 eV (14% of their mean), and the worst by 2.5 eV, which can reverse the change on switching. So such a difference may come from the face that was found, and not from the film or electrode."], "members": [{"member": "Mo(110)", "note": "Its cell has 83 Å², with an electrode strained by up to 4%. The film is reconstructed at the face that the polarisation points towards, which can move a barrier by several tenths of an eV. ", "r²SCAN+rVV10": 1.48, "PBEsol": 1.18, "LDA": 1.15, "RPBE": 1.29}, {"member": "Pt(111)", "note": "Its cell has 28 Å², with an electrode strained by up to 2%. It has doubts on carriers that may spill into the film in r²SCAN+rVV10. ", "r²SCAN+rVV10": 2.52, "PBEsol": 2.09, "LDA": 2.06, "RPBE": 2.23}, {"member": "Ti-ended TiN(111)", "note": "Its cell has 28 Å², with an electrode strained by up to 6%. The film is reconstructed at the face that the polarisation points towards, which can move a barrier by several tenths of an eV. ", "r²SCAN+rVV10": 1.94, "PBEsol": 1.57, "LDA": 1.53, "RPBE": 1.69}], "agreement": {"margin": 0.05, "all methods": {"on_each_member's_sign": {"agree": 3, "disagree": 0}, "on_each_pair's_order": {"agree": 3, "disagree": 0}}, "PBEsol against r²SCAN+rVV10": {"on_each_member's_sign": {"agree": 3, "disagree": 0}, "on_each_pair's_order": {"agree": 3, "disagree": 0}, "mean_difference": -0.367, "mean_absolute_difference_as_percent_of_the_mean_size": 18.5, "mean_absolute_difference_in_changes_between_members_as_percent_of_their_mean_size": 12.5}, "LDA against r²SCAN+rVV10": {"on_each_member's_sign": {"agree": 3, "disagree": 0}, "on_each_pair's_order": {"agree": 3, "disagree": 0}, "mean_difference": -0.4, "mean_absolute_difference_as_percent_of_the_mean_size": 20.2, "mean_absolute_difference_in_changes_between_members_as_percent_of_their_mean_size": 12.5}, "RPBE against r²SCAN+rVV10": {"on_each_member's_sign": {"agree": 3, "disagree": 0}, "on_each_pair's_order": {"agree": 3, "disagree": 0}, "mean_difference": -0.243, "mean_absolute_difference_as_percent_of_the_mean_size": 12.3, "mean_absolute_difference_in_changes_between_members_as_percent_of_their_mean_size": 9.6}}}, {"quantity": "the upward polarisation in the film's middle, as a share of the bulk's at the same strain, after relaxing from the upward state", "methods_and_checks": ["Each is a shorted, periodic stack at 0 K, relaxed in r²SCAN+rVV10 in VASP from one domain, with interfaces that the learned potential PET-MAD proposed. The other methods are single points on that structure. The electrodes are strained onto the film, by amounts and in cells that can differ between members. An alloy is one ordered arrangement. A stack with an electrode of pure Fe, Co or Ni has collinear spin, and any other has no spin, even if it's magnetic. The barriers' changes on switching also miss our mark. Eight are a mean of 0.7 eV (130%) from measured ones, which is worse than guessing no change. SrRuO₃'s screening length on BaTiO₃ is 2.1 and 3.4 times two measured ones. An electrode twice as thick moved two stacks' changes by 0.05 eV (14 and 10%). Faces of nearly the same energy can have very different barriers, and the search can miss a lower one. Between HfO₂, Hf₀.₅Zr₀.₅O₂ and ZrO₂ on one electrode, beyond the usual shift between those films, 30% of the barriers differed by over 0.25 eV (14% of their mean), and the worst by 2.5 eV, which can reverse the change on switching. So such a difference may come from the face that was found, and not from the film or electrode."], "members": [{"member": "Mo(110)", "note": "Its cell has 83 Å², with an electrode strained by up to 4%. The film is reconstructed at the face that the polarisation points towards, which can move a barrier by several tenths of an eV. ", "r²SCAN+rVV10": 1.0}, {"member": "Pt(111)", "note": "Its cell has 28 Å², with an electrode strained by up to 2%. It has doubts on carriers that may spill into the film in r²SCAN+rVV10. ", "r²SCAN+rVV10": 1.06}, {"member": "Ti-ended TiN(111)", "note": "Its cell has 28 Å², with an electrode strained by up to 6%. The film is reconstructed at the face that the polarisation points towards, which can move a barrier by several tenths of an eV. ", "r²SCAN+rVV10": 1.02}]}, {"quantity": "the downward polarisation in the film's middle, as a share of the bulk's at the same strain, after relaxing from the downward state", "methods_and_checks": ["Each is a shorted, periodic stack at 0 K, relaxed in r²SCAN+rVV10 in VASP from one domain, with interfaces that the learned potential PET-MAD proposed. The other methods are single points on that structure. The electrodes are strained onto the film, by amounts and in cells that can differ between members. An alloy is one ordered arrangement. A stack with an electrode of pure Fe, Co or Ni has collinear spin, and any other has no spin, even if it's magnetic. The barriers' changes on switching also miss our mark. Eight are a mean of 0.7 eV (130%) from measured ones, which is worse than guessing no change. SrRuO₃'s screening length on BaTiO₃ is 2.1 and 3.4 times two measured ones. An electrode twice as thick moved two stacks' changes by 0.05 eV (14 and 10%). Faces of nearly the same energy can have very different barriers, and the search can miss a lower one. Between HfO₂, Hf₀.₅Zr₀.₅O₂ and ZrO₂ on one electrode, beyond the usual shift between those films, 30% of the barriers differed by over 0.25 eV (14% of their mean), and the worst by 2.5 eV, which can reverse the change on switching. So such a difference may come from the face that was found, and not from the film or electrode."], "members": [{"member": "Mo(110)", "note": "Its cell has 83 Å², with an electrode strained by up to 4%. The film is reconstructed at the face that the polarisation points towards, which can move a barrier by several tenths of an eV. ", "r²SCAN+rVV10": 0.98}, {"member": "Pt(111)", "note": "Its cell has 28 Å², with an electrode strained by up to 2%. It has doubts on carriers that may spill into the film in r²SCAN+rVV10. ", "r²SCAN+rVV10": 0.97}, {"member": "Ti-ended TiN(111)", "note": "Its cell has 28 Å², with an electrode strained by up to 6%. The film is reconstructed at the face that the polarisation points towards, which can move a barrier by several tenths of an eV. ", "r²SCAN+rVV10": 0.98}]}, {"quantity": "the top electrode's electron barrier with the polarisation pointing away from it, less that with it pointing towards it, in eV", "methods_and_checks": ["Each is a shorted, periodic stack at 0 K, relaxed in r²SCAN+rVV10 in VASP from one domain, with interfaces that the learned potential PET-MAD proposed. The other methods are single points on that structure. The electrodes are strained onto the film, by amounts and in cells that can differ between members. An alloy is one ordered arrangement. A stack with an electrode of pure Fe, Co or Ni has collinear spin, and any other has no spin, even if it's magnetic. A barrier is the distance from the Fermi level to the film's band edge, extrapolated to its outermost cations along the straight line of the electrostatic potential at its middle's atoms, whose slope is the field. In a polar (001) fluorite that line is fitted with a tail from each face, which falls to 31% a plane, so its field is the one that the middle would have without the faces' distortions. A cubic electrode on a perovskite starts from one registry in both polarities, and otherwise each polarity has its own lowest interfaces. A change in their bonding can outweigh the imperfect screening, and reverse the sign. The barriers' changes on switching also miss our mark. Eight are a mean of 0.7 eV (130%) from measured ones, which is worse than guessing no change. SrRuO₃'s screening length on BaTiO₃ is 2.1 and 3.4 times two measured ones. An electrode twice as thick moved two stacks' changes by 0.05 eV (14 and 10%). Faces of nearly the same energy can have very different barriers, and the search can miss a lower one. Between HfO₂, Hf₀.₅Zr₀.₅O₂ and ZrO₂ on one electrode, beyond the usual shift between those films, 30% of the barriers differed by over 0.25 eV (14% of their mean), and the worst by 2.5 eV, which can reverse the change on switching. So such a difference may come from the face that was found, and not from the film or electrode."], "members": [{"member": "Mo(110)", "note": "Its cell has 83 Å², with an electrode strained by up to 4%. The film is reconstructed at the face that the polarisation points towards, which can move a barrier by several tenths of an eV. "}, {"member": "Pt(111)", "note": "Its cell has 28 Å², with an electrode strained by up to 2%. It has doubts on carriers that may spill into the film in r²SCAN+rVV10. ", "r²SCAN+rVV10": -0.84, "PBEsol": -0.79}, {"member": "Ti-ended TiN(111)", "note": "Its cell has 28 Å², with an electrode strained by up to 6%. The film is reconstructed at the face that the polarisation points towards, which can move a barrier by several tenths of an eV. "}]}, {"quantity": "the top electrode's effective screening length, in Å", "methods_and_checks": ["Each is a shorted, periodic stack at 0 K, relaxed in r²SCAN+rVV10 in VASP from one domain, with interfaces that the learned potential PET-MAD proposed. The other methods are single points on that structure. The electrodes are strained onto the film, by amounts and in cells that can differ between members. An alloy is one ordered arrangement. A stack with an electrode of pure Fe, Co or Ni has collinear spin, and any other has no spin, even if it's magnetic. A barrier is the distance from the Fermi level to the film's band edge, extrapolated to its outermost cations along the straight line of the electrostatic potential at its middle's atoms, whose slope is the field. In a polar (001) fluorite that line is fitted with a tail from each face, which falls to 31% a plane, so its field is the one that the middle would have without the faces' distortions. The effective screening length is ε₀ times the barrier's change on switching, over the displacement field's. A cubic electrode on a perovskite starts from one registry in both polarities, and otherwise each polarity has its own lowest interfaces. A change in their bonding can outweigh the imperfect screening, and reverse the sign. The barriers' changes on switching also miss our mark. Eight are a mean of 0.7 eV (130%) from measured ones, which is worse than guessing no change. SrRuO₃'s screening length on BaTiO₃ is 2.1 and 3.4 times two measured ones. An electrode twice as thick moved two stacks' changes by 0.05 eV (14 and 10%). Faces of nearly the same energy can have very different barriers, and the search can miss a lower one. Between HfO₂, Hf₀.₅Zr₀.₅O₂ and ZrO₂ on one electrode, beyond the usual shift between those films, 30% of the barriers differed by over 0.25 eV (14% of their mean), and the worst by 2.5 eV, which can reverse the change on switching. So such a difference may come from the face that was found, and not from the film or electrode."], "members": [{"member": "Mo(110)", "note": "Its cell has 83 Å², with an electrode strained by up to 4%. The film is reconstructed at the face that the polarisation points towards, which can move a barrier by several tenths of an eV. "}, {"member": "Pt(111)", "note": "Its cell has 28 Å², with an electrode strained by up to 2%. It has doubts on carriers that may spill into the film in r²SCAN+rVV10. ", "r²SCAN+rVV10": -0.034}, {"member": "Ti-ended TiN(111)", "note": "Its cell has 28 Å², with an electrode strained by up to 6%. The film is reconstructed at the face that the polarisation points towards, which can move a barrier by several tenths of an eV. "}]}, {"quantity": "the built-in voltage, as the top's electron barrier less the bottom's at no displacement field, in V", "methods_and_checks": ["Each is a shorted, periodic stack at 0 K, relaxed in r²SCAN+rVV10 in VASP from one domain, with interfaces that the learned potential PET-MAD proposed. The other methods are single points on that structure. The electrodes are strained onto the film, by amounts and in cells that can differ between members. An alloy is one ordered arrangement. A stack with an electrode of pure Fe, Co or Ni has collinear spin, and any other has no spin, even if it's magnetic. A barrier is the distance from the Fermi level to the film's band edge, extrapolated to its outermost cations along the straight line of the electrostatic potential at its middle's atoms, whose slope is the field. In a polar (001) fluorite that line is fitted with a tail from each face, which falls to 31% a plane, so its field is the one that the middle would have without the faces' distortions. The four built-in voltages that we checked against measurements were a mean of 1.3 V (about 190%) off, and two had the wrong sign. Faces of nearly the same energy can have very different barriers, and the search can miss a lower one. Between HfO₂, Hf₀.₅Zr₀.₅O₂ and ZrO₂ on one electrode, beyond the usual shift between those films, 30% of the barriers differed by over 0.25 eV (14% of their mean), and the worst by 2.5 eV, which can reverse the change on switching. So such a difference may come from the face that was found, and not from the film or electrode."], "members": [{"member": "Mo(110)", "note": "Its cell has 83 Å², with an electrode strained by up to 4%. The film is reconstructed at the face that the polarisation points towards, which can move a barrier by several tenths of an eV. ", "r²SCAN+rVV10": 0.17, "PBEsol": 0.15, "LDA": 0.15, "RPBE": 0.14}, {"member": "Pt(111)", "note": "Its cell has 28 Å², with an electrode strained by up to 2%. It has doubts on carriers that may spill into the film in r²SCAN+rVV10. ", "r²SCAN+rVV10": 0.88, "PBEsol": 0.77, "LDA": 0.77, "RPBE": 0.8}, {"member": "Ti-ended TiN(111)", "note": "Its cell has 28 Å², with an electrode strained by up to 6%. The film is reconstructed at the face that the polarisation points towards, which can move a barrier by several tenths of an eV. "}]}, {"quantity": "the energy polarised upwards less downwards, in J/m²", "methods_and_checks": ["Each is a shorted, periodic stack at 0 K, relaxed in r²SCAN+rVV10 in VASP from one domain, with interfaces that the learned potential PET-MAD proposed. The other methods are single points on that structure. The electrodes are strained onto the film, by amounts and in cells that can differ between members. An alloy is one ordered arrangement. A stack with an electrode of pure Fe, Co or Ni has collinear spin, and any other has no spin, even if it's magnetic. These energies have no measured values to be checked against. Faces of nearly the same energy can have very different barriers, and the search can miss a lower one. Between HfO₂, Hf₀.₅Zr₀.₅O₂ and ZrO₂ on one electrode, beyond the usual shift between those films, 30% of the barriers differed by over 0.25 eV (14% of their mean), and the worst by 2.5 eV, which can reverse the change on switching. So such a difference may come from the face that was found, and not from the film or electrode."], "members": [{"member": "Mo(110)", "note": "Its cell has 83 Å², with an electrode strained by up to 4%. The film is reconstructed at the face that the polarisation points towards, which can move a barrier by several tenths of an eV. ", "r²SCAN+rVV10": -0.73, "PBEsol": -0.46, "LDA": -0.52, "RPBE": -0.41}, {"member": "Pt(111)", "note": "Its cell has 28 Å², with an electrode strained by up to 2%. It has doubts on carriers that may spill into the film in r²SCAN+rVV10. ", "r²SCAN+rVV10": -1.69, "PBEsol": -1.5, "LDA": -1.57, "RPBE": -1.42}, {"member": "Ti-ended TiN(111)", "note": "Its cell has 28 Å², with an electrode strained by up to 6%. The film is reconstructed at the face that the polarisation points towards, which can move a barrier by several tenths of an eV. ", "r²SCAN+rVV10": -1.8, "PBEsol": -2.1, "LDA": -2.33, "RPBE": -1.48}], "agreement": {"margin": 0.03, "all methods": {"on_each_member's_sign": {"agree": 3, "disagree": 0}, "on_each_pair's_order": {"agree": 3, "disagree": 0}}, "PBEsol against r²SCAN+rVV10": {"on_each_member's_sign": {"agree": 3, "disagree": 0}, "on_each_pair's_order": {"agree": 3, "disagree": 0}, "mean_difference": 0.0533, "mean_absolute_difference_as_percent_of_the_mean_size": 18.0, "mean_absolute_difference_in_changes_between_members_as_percent_of_their_mean_size": 53.3}, "LDA against r²SCAN+rVV10": {"on_each_member's_sign": {"agree": 3, "disagree": 0}, "on_each_pair's_order": {"agree": 3, "disagree": 0}, "mean_difference": -0.0667, "mean_absolute_difference_as_percent_of_the_mean_size": 20.4, "mean_absolute_difference_in_changes_between_members_as_percent_of_their_mean_size": 69.2}, "RPBE against r²SCAN+rVV10": {"on_each_member's_sign": {"agree": 3, "disagree": 0}, "on_each_pair's_order": {"agree": 3, "disagree": 0}, "mean_difference": 0.303, "mean_absolute_difference_as_percent_of_the_mean_size": 21.6, "mean_absolute_difference_in_changes_between_members_as_percent_of_their_mean_size": 4.7}}}]}